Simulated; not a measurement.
{"formula": "CoRu2Ir3", "space_group": "P2_1/m", "property": "Mössbauer parameters", "of": {"nucleus": "99Ru"}, "method": {"name": "r²SCAN", "program": "dft", "known_error": "In our tests its isomer shifts missed 11 measured ones by 0.06 mm/s on average, of a range of 1.9."}, "notes": ["The parameters are for atoms at rest. Velocities are for the γ ray of 89.4 keV. The coupling is eQVzz, for the excited level's tabulated quadrupole moment Q of +231 mb (Stone, IAEA, INDC(NDS)-0833, 2021). A site's number counts its element's sites in the structure's order.", "The hyperfine field rests on the calculated magnetic order, leaves out its orbital and dipolar parts, which can be as large, and isn't given as a value. In our tests on two oxides, with parallel spins, it was 0.9 and 2.9 times the measured one.", "The isomer shift is against Ru metal, from the density at the nucleus by a straight line that is fitted to the measured shifts of 11 sites. Four of those are complex ions, which we calculated in salts of our own choice. We haven't compared this nucleus's calculated couplings with measured ones.", "Spin–orbit coupling is left out, which can move the gradients at and beside Ir. In our tests it moved some heavy elements' by next to nothing, and Bi's in Bi₂Se₃ by over half.", "The gradients are those of the magnetic state, whose order, uneven filling of the orbitals or slight distortion can give a site a gradient or an asymmetry that the structure's symmetry forbids.", "Where the asymmetry is near 1, the signs and Vzz's axis say little.", "The remaining notes are on the crystal's structure and ground state.", "r²SCAN puts the magnetic metals Cr, Fe and Co too low in energy beside many of their compounds, so one that has been made can seem unstable, most of all where that element is among its competing phases.", "r²SCAN can give a metal moments that are too large, or that the real one lacks, and can choose the wrong order."], "structure": {"cell": {"a": 5.351, "b": 3.765, "c": 8.023, "beta": 90.23}, "sites": [["Co", "2e", 0.1261, 0.25, 0.2519], ["Ru", "2e", 0.1203, 0.25, 0.5834], ["Ru", "2e", 0.6244, 0.25, 0.9203], ["Ir", "2e", 0.1211, 0.25, 0.9139], ["Ir", "2e", 0.6241, 0.25, 0.2483], ["Ir", "2e", 0.6314, 0.25, 0.5831]], "relaxed_in": "r²SCAN", "starting_structure": "a calculated one from the Alexandria database"}, "values": {"sites": {"Ru1": {"isomer_shift_mm_per_s": -0.08, "quadrupole_coupling_mm_per_s": 0.13, "Vzz_1e21_V_per_m2": 1.67, "asymmetry": 0.95, "Vzz_axis": "along its bonds to Co and Ir", "contact_hyperfine_field_T": null}, "Ru2": {"isomer_shift_mm_per_s": -0.09, "quadrupole_coupling_mm_per_s": -0.15, "Vzz_1e21_V_per_m2": -1.89, "asymmetry": 0.95, "Vzz_axis": "at 49° to its shortest bond (to Ir)", "contact_hyperfine_field_T": null}}, "mean_isomer_shift_mm_per_s": -0.09}, "ground_state": {"method": "r²SCAN", "program": "dft", "energy_above_hull_meV_per_atom": 68, "magnetic_order": "antiferromagnetic"}, "notes_on_the_results": {"notes": ["At Ru1 the calculation gives a contact hyperfine field of zero.", "At Ru2 the calculation gives a contact hyperfine field of size 1.9 T.", "By Löwdin's projections, Ru1's d orbitals hold 7.25 electrons, and dxy + dx²−y² − (dxz + dyz)/2 − dz² is +0.02, with z along the axis of Vzz; Ru2's d orbitals hold 7.22 electrons, and dxy + dx²−y² − (dxz + dyz)/2 − dz² is +0.02, with z along the axis of Vzz. These counts move charge from anions to cations, so they compare only between sites with like neighbours, and to about 0.03 electron. A positive imbalance makes Vzz more positive, but uneven p orbitals, which aren't counted, often outweigh it."]}, "run_times": {"this_property": ["r²SCAN single point with electric field gradients, 2 runs (24 atoms, spin-polarised): 3.0 min (280 k-points) and 4.0 min (576 k-points) on 16 vCPUs.", "r²SCAN single point (24 atoms, 280 k-points, spin-polarised): 2.9 min on 16 vCPUs (AMD EPYC).", "Together these used 2.6 vCPU-hours."]}}